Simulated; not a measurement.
{"step": "Mo((CH3)3CN)2(N(CH3)2)2(NH3)* → Mo((CH3)3CN)2(N(CH3)2)2(NH2)* + H*", "face": "β-Mo₂N(001)", "about": "Part of a network of reactions for the thermal atomic layer deposition of Mo2N on itself. The slab was cut from the crystal at rev-vdW-DF2's lattice (a = 4.244, c = 7.987 Å), and is 10.3 Å thick, with its lowest 67% of atoms held and Mo and N outermost. In rev-vdW-DF2 it had the lowest surface energy of 12 endings with the film's own formula, of 8 low-index faces that aren't polar, each in its smallest cell. In rev-vdW-DF2's tests of this slab with Cl, CO and an adatom, a finer k-mesh than the energies' moved an energy of adsorption by up to 0.03 eV (1.3%), a wider cell (where the site was the same) by 0.01 eV (0.4%), and more held layers by 0.01 eV (0.6%), where the percentages are of those energies' mean size. In rev-vdW-DF2 3.5% of the bulk crystal's phonon modes are imaginary, down to 125i cm⁻¹, so it may distort, though this slab didn't. By that functional's static energies this ending would take up more N wherever the film is stable, so a lone fragment here binds to a face that would probably be partly covered. Vibrations are taken on a rigid slab, so by the reduced mass the stretch of a bond to one of its N, other than H's, can be a quarter or more too low. The film is taken to be this form of the crystal, though it may grow in another, or be amorphous.", "method": "Plane-wave PAW DFT in our DFT code. rev-vdW-DF2 made the structures and vibrations, from starts that learned potentials proposed, and r²SCAN+rVV10, optB88-vdW and RPBE are single points on those structures. optB88-vdW is close kin to rev-vdW-DF2, so their agreement shows little, and RPBE has no dispersion, so it binds large fragments too weakly. A star marks what is adsorbed. Each fragment is alone in its cell on a clean face, where a film that grows is crowded and rough. Energies are electronic, with no zero-point energy unless they say so. The slab is Mo108N54, with its lowest 108 atoms held, in a cell of 1.62 nm² by 30 Å, with a dipole correction. Its k-mesh is 2×2 shifted for structures and 2×2 shifted for energies, which are extrapolated from a Gaussian smearing of 0.2 eV. Each energy had a search for lower electronic states. rev-vdW-DF2's also tested for a magnet, and the other methods have spin only where it found one. Wavenumbers are with the slab held still, so by the reduced mass the stretch of a bond to one of its atoms is too low, by up to about half where that atom is much the lighter. Reactants and products are each at their lowest found, and apart, from runs that aren't among those timed here. Atoms count as bonded within 1.22 times the sum of their covalent radii plus 0.1 Å, and hollows of different stacking aren't told apart.", "search": "The learned potential PET-MAD began 18 scans and 40 guesses with the bonds half made, and refined the lowest, which it also tried at 24 other places. Another learned potential climbed from 32 copies of the lowest tops. DFT tried 2 of the lowest paths, and a lower one may exist. Moves between sites and conformers are taken to be faster than the step. One calculator jumped between all these structures, which is the likely cause of any warning on its trajectory's energy.", "known_errors": ["Against 15 barriers of small molecules on Ru, Rh, Ir and NiAl, derived from measurements (three are those of functionals that match molecular beams, one of them RPBE), the mean absolute error was 0.41 eV (46% of the mean size) in rev-vdW-DF2, 0.50 (55%) in r²SCAN+rVV10, 0.35 (39%) in optB88-vdW and 0.16 (18%) in RPBE. On average rev-vdW-DF2 put the 7 from the gas 0.56 eV (77%) too low, the 5 splittings on the surface 0.29 eV (31%) too low and the 3 recombinations 0.28 eV (22%) too high. In rev-vdW-DF2, 29 differences between them of over 0.2 eV (0.87 on average) were 58% off, and 86% had the right sign. So rev-vdW-DF2 missed our pass mark (0.2 eV and 25%, with differences under 50% off and 85% right in sign). RPBE met it. Trends between faces are barely tested. No measured case had a halogen, a precursor or a large ligand, or was on Mo or a silicide.", "In all 26 whole reactions that were checked against tabulated enthalpies (of metal halides, carbonyls and RuO₄), all four methods put the way from the gaseous precursor to the film too far uphill, by a mean 1.6 to 1.9 eV a molecule (47% to 57% of the mean size). Their spread doesn't show this error, and how it's shared among the steps is unknown.", "A random 162 steps were searched again on PET-MAD alone, about three times as hard and from another seed. In rev-vdW-DF2 its top was over 0.1 eV lower (about 14% of a typical barrier) in 24, and that much higher in 11. Only 10 of the lower ones were converged saddles that lead to the products, and those were at most 0.5 eV lower.", "As a test of the program alone, VASP made r²SCAN+rVV10 single points on the same structures for 1099 steps of smaller fragments without spin. Its barriers differed from our DFT code's by a mean 0.004 eV (0.6% of their mean size), and by at most 0.03."], "outcome": "The top is a saddle that was converged on DFT's forces, with a negative curvature along its mode. DFT relaxations from its two sides gave the structures before and after it. Those could stop at 0.05 eV/Å, so either may be a shelf and no true minimum.", "reaction_energy_eV": {"rev-vdW-DF2": 0.04, "r²SCAN+rVV10": 0.06, "optB88-vdW": 0.08, "RPBE": -0.19, "range": "0.27 eV, of values near zero (0.04 eV without RPBE)", "signs": "differ, but only by RPBE's"}, "in_rev-vdW-DF2": {"apart": {"Mo((CH3)3CN)2(N(CH3)2)2(NH3)*": "Mo to 4 Mo; N to 1 Mo (×4); H to 1 Mo", "Mo((CH3)3CN)2(N(CH3)2)2(NH2)*": "Mo to 4 Mo; H to 1 Mo (×3); N to 1 Mo (×4); C to 1 Mo", "H*": "H to 4 Mo"}, "along_the_path": {"before": {"eV_against_the_top_on_the_structures_mesh": -0.48, "parting_N48–H49_Å": 1.03, "bonded": "Mo to 3 Mo and 1 N; H to 1 Mo; N to 1 Mo (×3)"}, "top": {"eV_against_the_top_on_the_structures_mesh": 0.0, "parting_N48–H49_Å": 1.33, "bonded": "Mo to 4 Mo and 1 N; H to 1 Mo (×2); N to 1 Mo (×4)"}, "after": {"eV_against_the_top_on_the_structures_mesh": -1.6, "parting_N48–H49_Å": 2.88, "bonded": "Mo to 4 Mo and 1 N; H to 1 Mo; N to 1 Mo (×4); H to 5 Mo"}}, "at_the_top": {"bonds_to_the_slab_Å": {"Mo1–N(s)": [2.3], "Mo1–Mo(s)": [3.17, 3.27, 3.38, 3.44], "H23–Mo(s)": [2.13], "N29–Mo(s)": [2.03], "N34–Mo(s)": [2.23], "N43–Mo(s)": [2.16], "N48–Mo(s)": [2.4], "H49–Mo(s)": [1.92]}, "own_bonds_Å": {"C2–C6": 1.54, "C6–C7": 1.54, "C6–C11": 1.54, "Mo1–N15": 1.76, "C6–N15": 1.45, "C16–C20": 1.54, "C20–C21": 1.55, "C20–C25": 1.53, "Mo1–N29": 2.04, "C20–N29": 1.5, "Mo1–N34": 2.19, "C30–N34": 1.47, "N34–C35": 1.47, "Mo1–N43": 2.38, "C39–N43": 1.48, "N43–C44": 1.47, "Mo1–N48": 2.31, "N48–H49": 1.33}, "bader_charge_e": -0.9, "bader_charges_e": {"Mo1": 1.95, "C2": 0.03, "C6": 0.38, "C7": 0.03, "C11": 0.03, "N15": -1.0, "C16": 0.01, "C20": 0.35, "C21": -0.06, "C25": 0.03, "N29": -1.1, "C30": 0.3, "N34": -1.07, "C35": 0.28, "C39": 0.3, "N43": -1.08, "C44": 0.31, "N48": -1.08}, "work_function_eV": {"clean": 4.16, "with_it": 2.98}, "d_band_centre_of_the_bonded_atoms_when_clean_eV": -0.3, "largest_move_of_a_slab_atom_Å": 0.16, "structure_Å": "Mo1 0.00 0.00 2.29; C2 0.26 1.19 6.10; H3 -0.79 1.49 6.05; H4 0.88 1.95 5.60; H5 0.55 1.15 7.16; C6 0.49 -0.19 5.45; C7 1.95 -0.61 5.72; H8 2.65 0.12 5.30; H9 2.11 -0.65 6.81; H10 2.16 -1.60 5.31; C11 -0.42 -1.26 6.10; H12 -0.18 -1.34 7.17; H13 -0.25 -2.24 5.63; H14 -1.48 -1.01 6.01; N15 0.21 -0.10 4.03; C16 -4.08 -0.56 3.04; H17 -4.96 -0.23 3.61; H18 -4.45 -0.95 2.07; H19 -3.60 -1.38 3.59; C20 -3.11 0.63 2.84; C21 -3.88 1.87 2.34; H22 -4.46 2.33 3.16; H23 -4.69 1.60 1.61; H24 -3.19 2.64 1.96; C25 -2.63 1.01 4.25; H26 -3.49 1.19 4.90; H27 -2.03 0.20 4.67; H28 -2.02 1.92 4.25; N29 -1.99 0.23 1.93; C30 0.90 -3.00 2.58; H31 0.93 -2.82 3.67; H32 0.68 -4.07 2.41; H33 1.89 -2.78 2.17; N34 -0.13 -2.16 1.94; C35 -1.42 -2.74 2.33; H36 -1.48 -3.82 1.99; H37 -2.25 -2.16 1.92; H38 -1.52 -2.80 3.43; C39 3.28 -0.76 2.51; H40 4.31 -0.37 2.51; H41 3.26 -1.66 1.87; H42 3.03 -1.08 3.53; N43 2.35 0.26 1.99; C44 2.82 1.55 2.53; H45 2.71 1.60 3.63; H46 2.29 2.39 2.07; H47 3.90 1.70 2.30; N48 -0.18 2.30 2.09; H49 -0.99 2.86 1.20; H50 -0.94 2.39 2.78; H51 0.53 2.99 2.37; Mo(s) 0.08 -2.02 -0.28; Mo(s) 0.05 2.28 -0.30; N(s) 0.13 0.14 -0.01; Mo(s) 2.31 0.18 -0.17; Mo(s) -2.07 0.16 -0.10; Mo(s) -4.16 2.26 -0.34"}}, "notes": ["Whatever has over nine atoms other than H is in a wider cell than the rest. Each energy is taken against its own cell's clean slab."], "doubts": ["Some of these results are doubtful; see the notes after them."], "notes_on_the_results": {"doubts": ["Mo((CH3)3CN)2(N(CH3)2)2(NH3)* had the program's warning on its electronic state: density in vacuum."]}, "run_times": ["a search for a fragment's poses with the learned potential PET-MAD (213 atoms): 3,154 s on 16 vCPUs (Intel Xeon).", "a search for a step's saddles with the learned potential PET-MAD (213 atoms): 8,439 s on 16 vCPUs (Intel Xeon).", "a run of our DFT code that needed more memory, 3 runs (213 atoms): 1,882 to 9,321 s each on 16 vCPUs (AMD EPYC, Intel Xeon).", "rev-vdW-DF2 search for a saddle and its ends in our DFT code, with the learned potential PET-MAD choosing the steps (213 atoms): 11,744 s on 32 vCPUs (Intel Xeon).", "rev-vdW-DF2 relaxation of a slab in our DFT code (162 atoms): 446 s on 16 vCPUs (Intel Xeon).", "rev-vdW-DF2 single point on a slab in our DFT code, with a search for lower electronic states, 3 runs (162 to 213 atoms): 199 to 1,954 s each on 16 vCPUs (AMD EPYC, Intel Xeon).", "r²SCAN+rVV10 single point on a slab in our DFT code, with a search for lower electronic states, 2 runs (162 to 213 atoms): 519 to 611 s each on 16 vCPUs (Intel Xeon).", "optB88-vdW single point on a slab in our DFT code, with a search for lower electronic states, 2 runs (162 to 213 atoms): 121 to 232 s each on 16 vCPUs (AMD EPYC).", "RPBE single point on a slab in our DFT code, with a search for lower electronic states, 2 runs (162 to 213 atoms): 101 to 123 s each on 16 vCPUs (AMD EPYC, Intel Xeon).", "searches for saddles and their ends with a learned potential, and not DFT (213 atoms): 30 s on one shared H100.", "rev-vdW-DF2 force constants of an adsorbate by finite differences in our DFT code, 7 runs (213 atoms): 4,437 to 19,513 s each on 16 vCPUs (AMD EPYC, Intel Xeon).", "rev-vdW-DF2 force constants of an adsorbate by finite differences in our DFT code, 2 runs (213 atoms): 1,868 to 4,042 s each on 32 vCPUs (AMD EPYC)."]}